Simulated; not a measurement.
{"formula": "YAsS", "space_group": "Pnma", "property": "Seebeck coefficient against doping and temperature", "of": {"carriers": "electrons"}, "method": {"name": "Boltzmann equation at a constant relaxation time, on r²SCAN's bands with spin–orbit coupling", "program": "The DFT code and BoltzTraP2 26.3.1", "known_error": "In our tests on six undoped semimetals at 300 K, it had the wrong sign in four, and missed the measured coefficients by 9 to 177 μV/K. In later tests with the DFT code on ScAs and WSi₂, whose bands overlap by over 1 eV, it had the right signs, and missed their small coefficients by up to 7 μV/K. In our tests on 18 doped crystals with gaps under 1 eV in r²SCAN, it missed 76 measured coefficients by 24 μV/K in the median, and nine in ten by under 100."}, "notes": ["BoltzTraP2 interpolated the bands from 660 k-points that symmetry leaves distinct, and misses further points near the edges by about 8 meV.", "Each mass is that of one parabolic band with as many electrons and the same conductivity or Seebeck coefficient. Those are of the electrons alone, and count the undoped crystal's own among them.", "While one sign of carrier conducts, the coefficient depends on how the relaxation time changes with energy, and not on its length. The second set of values has scattering in proportion to the density of states, which in doped crystals missed measurements by more, nearly always falling short, and sometimes had the wrong sign.", "The highest power factor is sought among the dopings of 10¹⁷ to 10²¹ per cm³ that give the coefficient the carriers' own sign, and leave the Fermi level within 0.5 eV of the gap.", "Doping only moves the Fermi level in the static crystal's bands, which is crude at 10²¹ per cm³. Phonon drag and polarons are left out, and whether the crystal can be so doped or so heated isn't calculated."], "caution": "Some of these results are doubtful; see the notes after them.", "structure": {"cell": {"a": 17.017, "b": 3.816, "c": 3.847}, "sites": [["Y", "4c", 0.1457, 0.25, 0.2354], ["As", "4c", 0.0013, 0.25, 0.7179], ["S", "4c", 0.313, 0.25, 0.2379]], "relaxed_in": "r²SCAN", "starting_structure": "a calculated one from the Open Quantum Materials Database"}, "values": {"net_doping_per_cm3": [1e+18, 1e+19, 1e+20, 1e+21], "seebeck_coefficient_microvolt_per_K": {"300 K": [-111, -235, -116, -21], "600 K": [-74, -119, -159, -45], "900 K": [-71, -91, -162, -71]}, "seebeck_coefficient_with_scattering_by_density_of_states_microvolt_per_K": {"300 K": [127, -45, -110, -1], "600 K": [91, 73, -98, -3], "900 K": [57, 52, -39, -14]}, "seebeck_coefficient_by_axis_microvolt_per_K": {"a": {"300 K": [175, 23, -139, -29], "600 K": [104, 73, -223, -66], "900 K": [112, 85, -168, -100]}, "b": {"300 K": [-143, -243, -111, -20], "600 K": [-85, -128, -155, -39], "900 K": [-76, -95, -159, -60]}, "c": {"300 K": [-20, -203, -134, -25], "600 K": [-47, -94, -172, -59], "900 K": [-63, -85, -173, -95]}}, "conductivity_over_relaxation_time_1e18_per_ohm_m_s": {"300 K": [2.4, 4.2, 31, 190], "600 K": [9.0, 9.8, 29, 190], "900 K": [17, 17, 31, 190]}, "conductivity_over_relaxation_time_by_axis_1e18_per_ohm_m_s": {"a": {"300 K": [0.036, 0.025, 0.094, 6.7], "600 K": [0.16, 0.14, 0.18, 6.2], "900 K": [0.36, 0.34, 0.38, 5.8]}, "b": {"300 K": [5.4, 10, 74, 410], "600 K": [20, 22, 68, 400], "900 K": [37, 39, 70, 390]}, "c": {"300 K": [1.8, 2.4, 18, 160], "600 K": [6.7, 6.9, 19, 160], "900 K": [12, 13, 22, 160]}}, "undoped_seebeck_coefficient_microvolt_per_K": {"300 K": -79, "600 K": -69, "900 K": -69}, "undoped_seebeck_coefficient_with_scattering_by_density_of_states_microvolt_per_K": {"300 K": 141, "600 K": 92, "900 K": 58}, "undoped_seebeck_coefficient_by_axis_microvolt_per_K": {"a": {"300 K": 182, "600 K": 106, "900 K": 115}, "b": {"300 K": -112, "600 K": -79, "900 K": -73}, "c": {"300 K": 9, "600 K": -41, "900 K": -61}}, "undoped_conductivity_over_relaxation_time_1e18_per_ohm_m_s": {"300 K": 2.3, "600 K": 9.0, "900 K": 17}, "undoped_conductivity_over_relaxation_time_by_axis_1e18_per_ohm_m_s": {"a": {"300 K": 0.04, "600 K": 0.16, "900 K": 0.36}, "b": {"300 K": 5.2, "600 K": 20, "900 K": 37}, "c": {"300 K": 1.8, "600 K": 6.6, "900 K": 12}}, "undoped_carriers_of_each_sign_per_cm3": {"300 K": 3.5e+18, "600 K": 1.5e+19, "900 K": 3.2e+19}, "fermi_level_above_the_conduction_band_bottom_eV": {"300 K": [-0.06, -0.03, 0.05, 0.38], "600 K": [-0.09, -0.07, 0.03, 0.37], "900 K": [-0.11, -0.1, 0.0, 0.35]}, "conductivity_mass_in_electron_masses": {"300 K": [0.083, 0.084, 0.092, 0.15], "600 K": [0.096, 0.097, 0.1, 0.15], "900 K": [0.11, 0.11, 0.11, 0.15]}, "seebeck_mass_in_electron_masses": {"300 K": [1.1, 1.1, 0.93, 0.7], "600 K": [0.87, 0.87, 0.81, 0.75], "900 K": [0.79, 0.79, 0.77, 0.81]}, "highest_power_factor_over_relaxation_time_1e10_W_per_m_K2_s": {"300 K": 46, "600 K": 75, "900 K": 110}, "doping_at_that_power_factor_per_cm3": {"300 K": 5e+19, "600 K": 1e+20, "900 K": 3e+20}, "seebeck_coefficient_at_that_power_factor_microvolt_per_K": {"300 K": -163, "600 K": -143, "900 K": -132}, "gap_of_these_bands_eV": 0.07}, "ground_state": {"method": "r²SCAN", "program": "dft", "energy_above_hull_meV_per_atom": 0, "magnetic_order": "none"}, "notes_on_the_results": {"notes": ["The undoped crystal's own electrons and holes change the coefficient by 10 μV/K or more up to 10¹⁹ per cm³ at 300 K, up to 10²⁰ at 600 K and up to 10²⁰ at 900 K, and the second set's often at heavier doping and lower temperature too. Those values hang on the gap, and on giving electrons and holes the same relaxation time. r²SCAN usually makes a gap too narrow. HSE06 gives these bands a gap of 0.09 eV.", "The bands have a gap of 0.07 eV, against a gap or overlap of under 0.05 eV without spin–orbit coupling. A narrow gap or an overlap can change much with the method, and these results with it.", "Within 0.3 eV of their bottom, the conduction bands have minima at a point near k = (0.33, 0.02, 0.47) (4 valleys), at a point near k = (0.5, 0.02, 0.47) (2 valleys, 0.01 eV higher) and at Γ (one valley, 0.15 eV higher). Here k is in the reciprocal axes of the conventional cell. Valleys with a barrier of under 15 meV between them count as one.", "If the real crystal has a gap, even HSE06 may leave it too narrow or closed, since the structure was relaxed without one, which can move the bonds that set it.", "The undoped values hang on the gap, and the coefficient above all on the assumption that electrons and holes have the same relaxation time. At 300, 600 and 900 K the two sets disagree even in its sign, so the bands alone don't settle it.", "The values without an axis are for grains of all orientations side by side. It can conduct under 5% as well along a as it does at best, so the coefficient there is of little use, and a few carriers of the other sign can set it.", "The remaining notes are on the crystal's structure and ground state.", "The ground state's bands, in r²SCAN, touch or overlap only slightly, and that functional can close a real gap."]}, "run_times": {"this_property": ["r²SCAN+SOC single point with band energies, 4 runs (12 atoms, 72 k-points): from 20 s (bands at 42 k-points) to 73 s (bands at 262 k-points) on 16 vCPUs (AMD EPYC), summing to 3.5 min.", "BoltzTraP2, band interpolation and Boltzmann transport (12 atoms, 9 bands, 660 irreducible k-points): 19 s on 4 vCPUs (Intel Xeon).", "BoltzTraP2, band interpolation and search for valleys (12 atoms, 9 bands, 660 irreducible k-points): 18 s on 4 vCPUs (Intel Xeon).", "Together these used 58 vCPU-minutes."]}}